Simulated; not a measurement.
{"formula": "Zn8Ga2Al", "space_group": "C2/m", "property": "orbital make-up of the electronic states", "method": {"name": "r²SCAN, with Löwdin's projections of the states", "program": "our DFT code", "known_error": "In our tests on 61 crystals, our DFT code and VASP agreed within 0.05 eV on a centre and 1 point on a share nine times in ten, but another choice of orbitals often changes a share by 10 to 60% of itself, and typically moves a centre by 0.1 eV, or by 0.3 for an early metal's d and 0.7 for a metal's p."}, "notes": ["Our DFT code projects the states on free atoms' orbitals, made orthogonal by Löwdin's method, and our own script averages over energy, so counts and shares are approximate.", "A shell's centre is the mean energy of the middle 80% of its filled states, over all its element's atoms, and its marks are the means around their 10% and 90% points. Its count includes its share of the bonds, so a formally empty shell has one too.", "In our tests against measurement (in arXiv:1505.05245 and arXiv:2007.11150), r²SCAN put the d states of Zn and Cd 1.6 to 3.2 eV too high.", "Energies are from the Fermi level, and states are counted down to −17 eV. A shell may have gaps between its marks, so its centre is a mean and needn't be a level. Weight in a distant band can pull a mark far out, and the centre too.", "Densities of states are of both spins, and are converged to about 5%, except beside narrow peaks and in dips. Those at the Fermi level are averaged over about 0.1 eV, so beside a steep edge they take in its tail."], "caution": "Some of these results are doubtful; see the notes after them.", "structure": {"cell": {"a": 16.202, "b": 3.837, "c": 5.964, "beta": 113.26}, "sites": [["Zn", "4i", 0.0835, 0, 0.4678], ["Zn", "4i", 0.1706, 0, 0.9226], ["Zn", "4i", 0.3704, 0, 0.8045], ["Zn", "4i", 0.4577, 0, 0.2672], ["Ga", "4i", 0.2811, 0, 0.3539], ["Al", "2a", 0, 0, 0]], "relaxed_in": "r²SCAN", "starting_structure": "a calculated one from the Alexandria database"}, "values": {"filled_shells": {"Zn 3d": {"electrons_per_atom": 10.0, "centre_eV": -7.91, "lower_mark_eV": -8.5, "upper_mark_eV": -7.4}, "Ga 4s": {"electrons_per_atom": 1.6, "centre_eV": -6.34, "lower_mark_eV": -9.8, "upper_mark_eV": -1.9}, "Ga 4p": {"electrons_per_atom": 3.0, "centre_eV": -3.71, "lower_mark_eV": -8.4, "upper_mark_eV": -0.8}, "Al 3p": {"electrons_per_atom": 3.4, "centre_eV": -4.1, "lower_mark_eV": -8.6, "upper_mark_eV": -0.8}}, "states_at_the_fermi_level_per_eV_per_atom": 0.24, "mean_states_per_eV_per_atom_in_ranges_from_the_fermi_level": {"−1.5 to 0 eV": 0.28, "−0.3 to 0 eV": 0.24, "0 to 0.3 eV": 0.24, "0 to 1.5 eV": 0.28}, "shares_at_the_fermi_level_percent": {"Ga 4p": 25, "Al 3p": 12, "Ga 4s": 5, "Zn 3d": 3, "the rest": 55}, "states_at_the_fermi_level_per_eV_per_atom_of_its_element": {"Zn 3d": 0.009, "Ga 4s": 0.067, "Ga 4p": 0.33, "Al 3p": 0.31}}, "ground_state": {"method": "r²SCAN", "program": "our DFT code", "energy_above_hull_meV_per_atom": 47, "magnetic_order": "none"}, "notes_on_the_results": {"notes": ["Within 1.5 eV of the Fermi level the density of states, per eV and atom and averaged over about 0.1 eV, is highest (0.33) at the upper end of that range. Within 1.5 eV of the Fermi level it is lowest (0.23) at −0.05 eV.", "The rest of the states lies in shells that aren't named, such as most elements' outer s, or in no orbital, as between the atoms. At the Fermi level it is so large that the named shells are a poor description. Most metals' empty p shells aren't projected on, so their neighbours' counts and shares take in part of that weight.", "The remaining notes are on the crystal's structure and ground state.", "The crystal's relaxation moved far from the starting structure."]}, "run_times": {"this_property": ["Our DFT code, r²SCAN single point with density of states (11 atoms, 700 k-points, 3,888-point k-mesh for the density of states): 72 s on 16 vCPUs (AMD EPYC)."]}}